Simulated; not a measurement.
{"formula": "NaGdTiO4", "space_group": "P4/nmm", "property": "Mössbauer parameters", "of": {"nucleus": "155Gd"}, "method": {"name": "r²SCAN", "program": "dft", "known_error": "In our tests its isomer shifts missed 17 measured ones by 0.02 mm/s on average, of a range of 0.7."}, "notes": ["The parameters are for atoms at rest. Velocities are for the γ ray of 86.5 keV. The coupling is eQVzz, for the ground level's tabulated quadrupole moment Q of +1270 mb (Stone, IAEA, INDC(NDS)-0833, 2021).", "The isomer shift is against a source in SmPd₃, from the density at the nucleus by a straight line that is fitted to the measured shifts of 17 sites. Thirteen of those sites are in closely related silicides, and none is in an oxide. In our tests on three metals, Vzz was 0.4 to 1.6 times the measured one.", "Spin–orbit coupling is left out, which can move the gradients at and beside Gd. In our tests it moved some heavy elements' by next to nothing, and Bi's in Bi₂Se₃ by over half.", "The gradients are those of the magnetic state, whose order, uneven filling of the orbitals or slight distortion can give a site a gradient or an asymmetry that the structure's symmetry forbids.", "The remaining notes are on the crystal's structure and ground state.", "A real form can lie above another if it is made at high pressure or temperature. DFT can also misrank two forms, as r²SCAN puts rutile above anatase, and hcp Co above bcc.", "The gap in r²SCAN is typically 20 to 30% too narrow, by our tests.", "r²SCAN can choose the wrong magnetic order, or give one to a crystal that really has none."], "structure": {"origin_choice": 2, "cell": {"a": 3.7, "c": 12.826}, "sites": [["Na", "2c", 0.25, 0.25, 0.0828], ["Gd", "2c", 0.25, 0.25, 0.3939], ["Ti", "2c", 0.25, 0.25, 0.7678], ["O", "2c", 0.25, 0.25, 0.5672], ["O", "2c", 0.25, 0.25, 0.9044], ["O", "4f", 0.75, 0.25, 0.2709]], "relaxed_in": "r²SCAN", "starting_structure": "a calculated one from the Materials Project"}, "values": {"sites": {"Gd": {"isomer_shift_mm_per_s": 0.6, "quadrupole_coupling_mm_per_s": -9.57, "Vzz_1e21_V_per_m2": -21.7, "asymmetry": 0, "Vzz_axis": "along c (towards a neighbouring O)"}}}, "ground_state": {"method": "r²SCAN", "program": "dft", "energy_above_hull_meV_per_atom": 21, "magnetic_order": "antiferromagnetic"}, "notes_on_the_results": {"notes": ["No hyperfine field is given, since in our tests at Eu and Gd its contact part was 3 to 8 times the whole measured field.", "The remaining notes are on the crystal's structure and ground state.", "Another structure of this formula, one from the Materials Project in space group Pbcm, lies 7 meV per atom below the crystal."]}, "run_times": {"this_property": ["r²SCAN single point with electric field gradients (14 atoms, 196 k-points, spin-polarised): 70 s on 4 vCPUs (AMD EPYC)."]}}